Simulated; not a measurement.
{"formula": "Tl2Cu3NpF12", "space_group": "R-3m", "property": "Mössbauer parameters", "of": {"nucleus": "237Np"}, "method": {"name": "r²SCAN+rVV10", "program": "dft", "known_error": "In our tests its isomer shifts missed 6 measured ones by 6 mm/s on average, of a range of 92."}, "notes": ["The parameters are for atoms at rest. They are calculated with harder PAW data than usual. Velocities are for the γ ray of 59.54 keV. They are calculated without the U, on the structure and in the magnetic order that r²SCAN+U+rVV10 gave. The coupling is eQVzz, for the ground level's tabulated quadrupole moment Q of +3886 mb (Stone, IAEA, INDC(NDS)-0833, 2021).", "The isomer shift is against NpAl₂, from the density at the nucleus by a straight line that is fitted to the measured shifts of 6 sites. So few sites, of which only one is in a metal, make the known error itself unsure. The one of Np(VI) was missed by 16 mm/s when it was left out of the fit. We haven't compared this nucleus's calculated couplings with measured ones.", "Spin–orbit coupling is left out, which can move the gradients at and beside Tl and Np. In our tests it moved some heavy elements' by next to nothing, and Bi's in Bi₂Se₃ by over half.", "The gradients are those of the magnetic state, whose order, uneven filling of the orbitals or slight distortion can give a site a gradient or an asymmetry that the structure's symmetry forbids.", "The remaining notes are on the crystal's structure and ground state.", "A partly filled 5f shell has several states in r²SCAN, and a calculation can end in one that is up to 0.1 eV per atom above the lowest, with another gap and another ranking of the magnetic orders.", "The ground state's moments on neptunium are the spins alone, without the orbital moments that spin–orbit coupling brings. The real moments on neptunium, and their order, may be quite different, or they may vanish.", "r²SCAN puts the filled 5f levels of neptunium too high and the empty ones too low, so the real gap may be much wider than r²SCAN's, as it was by 1.5 to 2 eV in our tests of three dioxides.", "With spin–orbit coupling a gap in r²SCAN+U+rVV10 is usually too narrow, so it needn't be nearer the real one than the gap without.", "r²SCAN+U+rVV10 can choose the wrong magnetic order, or give one to a crystal that really has none.", "Where Cu is beyond divalent, the gap and the moments can be false: r²SCAN with a U gave both to LaCuO₃, whose films are paramagnetic metals (Wang et al., arXiv:2504.07369, 2025)."], "caution": "The crystal's structure or ground state is in some doubt; see the notes after the results.", "values": {"sites": {"Np": {"isomer_shift_mm_per_s": -7, "quadrupole_coupling_mm_per_s": null}}}, "structure": {"cell": {"a": 7.134, "c": 20.441}, "sites": [["Tl", "6c", 0, 0, 0.4123], ["Cu", "9d", 0.5, 0, 0.5], ["Np", "3a", 0, 0, 0], ["F", "18h", 0.1332, 0.8668, 0.1772], ["F", "18h", 0.147, 0.853, 0.9424]], "relaxed_in": "r²SCAN+U+rVV10 (U = 3 eV on Cu)", "starting_structure": "a calculated one from the Alexandria database"}, "ground_state": {"method": "r²SCAN+U+rVV10", "program": "dft", "energy_above_hull_meV_per_atom": 84, "magnetic_order": "ferrimagnetic", "kind_of_order_is_decided_in_this_method": false}, "notes_on_the_results": {"notes": ["At Np the calculation gives a quadrupole coupling eQVzz of +46.13 mm/s, from Vzz = +23.6 along c and η = 0.04, with Vzz in 10²¹ V/m².", "No quadrupole coupling is given as a value, since the f shell may be partly filled, and this calculation can't be relied on for which of its orbitals are filled.", "No hyperfine field is given, since at Np it usually comes mostly from the 5f electrons' orbital moment, which needs spin–orbit coupling.", "The remaining notes are on the crystal's structure and ground state.", "The crystal's strongest bonds, judged by their lengths, formed layers before its relaxation, and now form a three-dimensional network.", "The magnetic order is undecided, since the lowest states are too close to rank with confidence.", "In its magnetic order, a distortion shifts atoms by up to 0.02 Å, which is averaged out in the structure that is given.", "The electrons with a U may settle in several states, and this is the lowest that a search found in this cell."]}, "run_times": {"this_property": ["r²SCAN+rVV10 single point, 2 runs (18 atoms, spin-polarised): 63 s (36 k-points) and 73 s (135 k-points) on 16 vCPUs (Intel Xeon).", "r²SCAN+rVV10 single point with electric field gradients (18 atoms, 135 k-points, spin-polarised, 800 eV cutoff): 4.5 min on 16 vCPUs (Intel Xeon).", "Together these used 1.8 vCPU-hours."]}}